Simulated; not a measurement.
{"material": "amorphous Co₅₇P₂₅Ta₁₈", "nominal_atomic_percent": {"Co": 57.0, "P": 25.0, "Ta": 18.0}, "how_its_cells_were_made": "The learned potential PET-OMat-S 1.0 cooled 4 melts of about 100 atoms (starting temperature 1800 to 2300 K) at 20 to 26 K/ps, with its pressure corrected to DFT's, to 45% of their starting temperature, and then to 300 K in a few ps. VASP, in r²SCAN at one k-point, with collinear spin from a ferromagnetic start, then relaxed each glass's atoms and volume at 0 K. So fast a quench leaves more disorder than a real glass has, and the composition may really crystallise or unmix.", "cell": "Number 3 of 4. One cell's values scatter about the glass's.", "atoms_in_the_cell": {"Co": 57, "P": 25, "Ta": 18}, "structure": {"method": "A learned potential's quench, relaxed in r²SCAN by VASP.", "cubic_cell_side_angstrom": 10.612, "positions_angstrom": {"Co": [[4.22, 3.81, 3.66], [1.33, 6.26, 1.28], [9.82, 2.87, 2.0], [5.61, 8.23, 7.73], [2.71, 9.61, 5.05], [6.73, 1.72, 6.04], [9.8, 8.92, 1.08], [8.92, 9.08, 4.88], [10.09, 0.63, 5.6], [2.75, 3.31, 8.42], [0.23, 5.64, 4.74], [1.87, 9.68, 7.47], [3.27, 7.41, 7.81], [1.52, 5.51, 8.17], [8.47, 2.48, 4.22], [7.48, 3.9, 1.1], [2.68, 7.67, 3.44], [6.02, 0.29, 0.32], [3.16, 1.67, 2.45], [0.74, 9.32, 9.66], [2.45, 4.29, 5.79], [7.51, 7.14, 9.59], [3.5, 8.52, 1.34], [1.44, 0.96, 4.15], [6.38, 5.73, 7.92], [4.39, 9.73, 3.43], [2.1, 5.01, 3.28], [7.02, 10.04, 2.98], [8.19, 10.38, 6.98], [5.85, 6.41, 3.89], [10.13, 6.53, 6.97], [2.33, 7.25, 10.04], [7.23, 8.67, 0.93], [3.46, 0.88, 8.01], [4.28, 7.74, 5.47], [5.01, 4.1, 9.43], [8.08, 7.66, 3.06], [10.22, 9.03, 7.0], [1.64, 9.67, 2.75], [7.61, 1.69, 2.0], [9.62, 5.08, 0.74], [8.03, 0.87, 9.39], [2.14, 0.14, 0.64], [6.56, 3.88, 4.62], [6.85, 2.84, 8.32], [4.4, 0.64, 5.71], [2.88, 4.78, 10.43], [8.93, 4.57, 5.72], [5.24, 2.79, 1.54], [6.57, 6.31, 1.4], [0.38, 3.16, 8.48], [10.33, 0.58, 8.2], [4.9, 5.22, 5.98], [8.02, 7.81, 6.98], [10.28, 0.71, 0.27], [1.41, 2.62, 0.15], [10.24, 6.9, 9.77]], "P": [[0.56, 9.49, 4.8], [6.25, 6.93, 6.05], [8.24, 10.55, 0.85], [3.97, 9.47, 6.93], [6.83, 5.1, 10.08], [8.71, 7.03, 0.94], [7.06, 4.1, 6.66], [1.6, 0.87, 9.24], [3.01, 3.67, 1.65], [7.97, 0.48, 4.79], [6.11, 8.97, 9.75], [5.72, 8.16, 2.54], [1.33, 8.46, 0.94], [0.15, 4.87, 2.56], [4.21, 0.04, 1.44], [3.59, 5.91, 4.48], [3.78, 5.22, 7.92], [6.51, 2.35, 10.37], [0.95, 1.48, 2.03], [0.71, 4.72, 10.08], [3.17, 2.17, 4.7], [6.04, 4.54, 2.61], [8.98, 6.84, 5.07], [0.33, 4.31, 6.65], [1.06, 7.72, 8.21]], "Ta": [[4.81, 6.75, 9.86], [8.88, 5.13, 8.45], [9.18, 2.85, 10.12], [5.68, 1.53, 3.72], [3.65, 9.46, 9.57], [1.59, 1.73, 6.64], [9.67, 0.2, 2.96], [8.84, 9.2, 9.16], [8.42, 5.07, 3.25], [1.68, 7.39, 5.76], [0.07, 7.56, 3.12], [5.93, 0.4, 8.09], [0.25, 3.05, 4.35], [9.02, 2.35, 7.04], [6.22, 9.46, 5.39], [3.9, 1.93, 10.14], [4.64, 2.89, 6.85], [3.95, 6.06, 1.83]]}}, "density": {"method": "The volume that VASP's r²SCAN gave after the learned potential's quench.", "known_error": "Against 31 measured amorphous metals it was 3% high on average, and its root-mean-square error in a change was 9%.", "g_per_cm3": 10.3}}